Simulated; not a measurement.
{"film": "amorphous InGaZnO₄ (cooled at 270 K/ps)", "defect": "an oxygen vacancy", "method": "Plane-wave PAW DFT in VASP 6.6.1, with the potentials In_d, Ga_d_GW, Zn, O and H, at 450 eV, in a periodic amorphous cell of about 72 metal atoms, made self-consistent at the one k-point (¼, ¼, ¼). Each run begins with a rough one in PBEsol, which in a charged cell gives a BRMIX warning, as it starts from neutral atoms. Every run is a single point at a structure that r²SCAN relaxed in our DFT code, in a cell that a learned potential had quenched. A defect's structure is a minimum from a search about one site. It needn't be the lowest there, nor its charge the stable one. The cell has one defect for about 100 O, and a uniform background cancels any charge. Its O are matched to the perfect film's by the least movement, which also names any vacant site, and a distance from the defect is from the nearest of that site and its H. The O K edge is the absorption of X-rays by one O's 1s electron, in the dipole approximation, as the mean of three polarisations. The cell is made self-consistent, without spin, with a whole 1s electron or half of one taken from that O and from the cell, in the meta-GGA r²SCAN or LAK. With that density held, the empty levels are found at four special k-points. A line's energy is its level, plus the cost in total energy of the whole hole in the same functional, plus one constant for each method, which puts crystalline ZnO's highest peak at 537.6 eV, the median of seven published spectra, which span 1.1 eV. Lines are Gaussians, 1 eV wide at half height, and there are no vibrations or excitations of a second electron. Everything is for 528 to 548 eV. The edge is where the cross-section first reaches 0.25 Mb, the mean energy is weighted by it, and a peak is a maximum that stands out by 3% of the highest. An initial-state shift is the depth of r²SCAN's 1s level with no hole, less the mean in the perfect cell. For that, the levels of the half of the atoms that lie furthest from the defect are aligned with the perfect cell's. The O is the hydroxyl's, or at a vacancy the one within 4 Å whose level the vacancy changes most, up or down. It's compared with the O at the same site of the perfect film. A film's spectrum would be the mean over all its O. In, Ga and Zn count as bonded to O within 2.65, 2.35 and 2.5 Å, and to H within 2.45, 2.2 and 2.25, and H to O within 1.3.", "film's_making": "The film is modelled by 8 cubic, periodic and stoichiometric cells of 168 atoms, with no surface and no hydrogen of their own. A learned potential cooled each from a melt, at 270 K/ps from 1,900 to 700 K, at no pressure. r²SCAN relaxed the cells to zero pressure, though a cube keeps a shear stress of about 1 GPa, and aged them: it put a vacancy (neutral, and +2) or a proton at each O, or a hydride beside each metal atom, relaxed, undid that and relaxed again, and kept any form that was over 0.04 eV lower with no O–O or metal–metal bond. A wider search can still find lower ones. A sputtered or ALD film isn't made so, and its structure may differ.", "known_errors": "At three sites in r²SCAN with a whole hole, a 3×3×3 mesh in place of the four k-points changed the cross-section by 1% on average, and moved the edge and peaks by at most 0.1 eV, though a faint peak can come or go. No larger cell was tried, and no second code has repeated a spectrum.", "lab_check": "Six measured peaks of crystalline β-Ga₂O₃, In₂O₃ and Mg(OH)₂ were compared with our nearest ones. On the scale that we had fixed beforehand, from the highest peaks of ZnO and MgO, r²SCAN's with a whole hole were 1.0 eV off on average, or 30% of the peaks' spacing, which misses our bar of 15%. That matched different peaks of MgO, so after seeing the spectra we set the scale here on ZnO alone. On it the miss is 0.5 eV (15%) with a whole hole in either functional, which is no fresh test. Half a hole does as well on the oxides, but gives no separate first peak in the hydroxide. The heights weren't checked, and we found no measured spectrum of a film like these or of a defect.", "series": "O K edges: oxygen vacancies in amorphous InGaZnO₄ (cooled at 270 K/ps)", "cell": {"name": "cell 6, site 80", "atoms_with_no_defect": "In24 Ga24 Zn24 O96", "side_Å": 12.91, "film's_density_g/cm³": 5.75}, "charge": "0", "metals_about_the_vacant_site_in_the_perfect_film": "In2Zn", "atoms_within_4_Å_of_the_defect_or_described_below,_by_their_numbers_in_this_cell,_xyz_in_Å": "the vacant site: 0.00 0.00 0.00; Zn 48: -1.14 -1.07 0.76; In 11: -0.32 1.70 0.28; In 5: -0.82 -0.31 -2.12; O 156: 1.33 1.67 1.72; O 119: -1.62 1.61 -1.57; O 87: -2.44 -1.08 -0.91; O 107: -0.59 -2.93 0.37; O 86: 0.85 0.79 -2.79; O 77: 0.63 -1.17 2.77; Ga 42: 0.67 0.64 3.05; Ga 45: 1.99 1.80 -1.81; O 159: 3.13 0.93 -0.58; O 155: 1.15 3.02 -0.80; O 140: -0.02 -2.20 -2.59; O 129: -2.53 -1.22 2.12; O 123: 2.68 -2.25 -0.88; Zn 70: -3.42 0.59 -1.32; Ga 31: 3.08 1.72 1.17; O 164: -1.32 3.33 1.04; Zn 52: 1.95 -1.94 -2.70; O 132: -0.99 1.40 3.47; In 18: 3.84 -1.03 0.28", "about_this_form": ["In r²SCAN this form's highest filled level lies 0.3 to 0.7 eV under the conduction edge. "], "O": "atom 87", "is": "the most changed O within 4 Å", "neighbours_(and_how_many_O_each_metal_has)": "Zn at 1.98 Å (4 O), Zn at 2.11 Å (3 O), In at 2.13 Å (6 O), In at 2.16 Å (5 O)", "from_the_defect_Å": 2.82, "in_the_perfect_film": "Zn at 1.96 Å (4 O), In at 2.10 Å (6 O), Zn at 2.14 Å (4 O), In at 2.20 Å (6 O)", "moved_from_there_Å": 0.04, "initial-state_shift_in_r²SCAN_eV": -0.21, "of_which_the_change_from_the_perfect_film_eV": 0.33, "absorption_in_the_perfect_film": {"cross-section_in_Mb_at_every_0.5_eV_from_528_eV": {"r²SCAN, whole hole": "0.00 0.00 0.00 0.00 0.01 0.03 0.07 0.15 0.27 0.43 0.65 0.85 0.98 0.91 0.76 0.72 0.73 0.76 0.88 1.00 1.00 0.93 0.82 0.69 0.57 0.51 0.47 0.44 0.42 0.34 0.28 0.26 0.24 0.23 0.23 0.23 0.24 0.27 0.31 0.35 0.38", "r²SCAN, half a hole": "0.00 0.00 0.00 0.01 0.03 0.07 0.13 0.20 0.28 0.41 0.60 0.79 0.90 0.88 0.81 0.78 0.81 0.90 1.02 1.10 1.17 1.15 1.08 0.94 0.83 0.77 0.69 0.63 0.53 0.42 0.37 0.33 0.30 0.28 0.27 0.27 0.28 0.31 0.35 0.40 0.41", "LAK, whole hole": "0.00 0.00 0.00 0.00 0.01 0.03 0.08 0.16 0.27 0.43 0.65 0.87 0.99 0.85 0.70 0.70 0.72 0.75 0.85 0.96 0.96 0.89 0.80 0.66 0.54 0.48 0.45 0.43 0.41 0.34 0.28 0.26 0.23 0.22 0.23 0.23 0.24 0.27 0.31 0.35 0.37"}, "peaks_in_eV_(and_Mb)": {"r²SCAN, whole hole": "534.1 (0.98), 537.7 (1.01)", "r²SCAN, half a hole": "534.1 (0.91), 538.1 (1.17)", "LAK, whole hole": "534.0 (0.99), 537.7 (0.98)"}, "edge_eV": {"r²SCAN, whole hole": 531.92, "r²SCAN, half a hole": 531.83, "LAK, whole hole": 531.91}, "mean_energy_eV": {"r²SCAN, whole hole": 538.24, "r²SCAN, half a hole": 538.52, "LAK, whole hole": 538.22}}, "absorption_with_the_defect": {"cross-section_in_Mb_at_every_0.5_eV_from_528_eV": {"r²SCAN, whole hole": "0.00 0.00 0.00 0.00 0.02 0.06 0.12 0.22 0.38 0.56 0.73 0.86 0.87 0.76 0.66 0.68 0.69 0.66 0.76 0.89 0.89 0.87 0.84 0.75 0.62 0.56 0.53 0.51 0.47 0.39 0.31 0.26 0.24 0.24 0.24 0.23 0.24 0.26 0.29 0.33 0.36", "r²SCAN, half a hole": "0.00 0.00 0.00 0.03 0.07 0.12 0.19 0.30 0.43 0.57 0.73 0.84 0.85 0.79 0.76 0.77 0.75 0.76 0.89 0.99 1.04 1.05 1.03 0.93 0.82 0.79 0.76 0.72 0.61 0.46 0.37 0.32 0.30 0.29 0.28 0.27 0.28 0.30 0.34 0.38 0.40", "LAK, whole hole": "0.00 0.00 0.00 0.00 0.02 0.07 0.13 0.23 0.38 0.54 0.72 0.87 0.87 0.72 0.61 0.65 0.67 0.65 0.74 0.86 0.85 0.82 0.80 0.72 0.59 0.53 0.51 0.49 0.47 0.38 0.31 0.26 0.23 0.23 0.24 0.23 0.23 0.26 0.29 0.33 0.36"}, "peaks_in_eV_(and_Mb)": {"r²SCAN, whole hole": "533.7 (0.88), 535.8 (0.69), 537.7 (0.91)", "r²SCAN, half a hole": "533.8 (0.86), 538.4 (1.05)", "LAK, whole hole": "533.7 (0.89), 537.7 (0.87)"}, "edge_eV": {"r²SCAN, whole hole": 531.62, "r²SCAN, half a hole": 531.31, "LAK, whole hole": 531.59}, "mean_energy_eV": {"r²SCAN, whole hole": 538.23, "r²SCAN, half a hole": 538.38, "LAK, whole hole": 538.22}}, "change_from_the_perfect_film_eV": {"edge": {"r²SCAN, whole hole": -0.3, "r²SCAN, half a hole": -0.52, "LAK, whole hole": -0.32}, "mean energy": {"r²SCAN, whole hole": -0.01, "r²SCAN, half a hole": -0.13, "LAK, whole hole": -0.01}}, "run_times": ["r²SCAN ground state, with core levels and field gradients, in VASP, 2 runs (167 to 168 atoms): 670 to 798 s each on 16 vCPUs (AMD EPYC, Intel Xeon).", "r²SCAN single point with a core hole, and its absorption at that density, in VASP, 2 runs (167 to 168 atoms): 2,171 to 2,514 s each on 16 vCPUs (AMD EPYC).", "r²SCAN single point with half a core hole, and its absorption at that density, in VASP, 2 runs (167 to 168 atoms): 2,483 to 3,289 s each on 16 vCPUs (AMD EPYC).", "LAK single point with a core hole, and its absorption at that density, in VASP, 2 runs (167 to 168 atoms): 1,996 to 2,279 s each on 16 vCPUs (AMD EPYC, Intel Xeon).", "LAK ground state, with core levels and field gradients, in VASP, 2 runs (167 to 168 atoms): 645 to 798 s each on 16 vCPUs (AMD EPYC, Intel Xeon)."]}